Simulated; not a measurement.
{"material": "amorphous In₇₇Sn₁₈Zr₅ oxide", "nominal_atomic_percent": {"In": 29.45, "O": 61.76, "Sn": 6.88, "Zr": 1.91}, "how_its_cells_were_made": "The learned potential PET-MAD-S 1.6 cooled 6 melts of about 102 atoms (starting temperature 3200 to 3700 K) at 70 to 240 K/ps, with its pressure corrected to DFT's, to 45% of their starting temperature, and then to 300 K in a few ps. VASP, in r²SCAN+rVV10 without spin, then relaxed each glass's atoms and volume at 0 K. Springs kept the hot anions from pairing. So fast a quench leaves more disorder than a real glass has, and the composition may really crystallise or unmix.", "cell": "Number 3 of 6. One cell's values scatter about the glass's.", "atoms_in_the_cell": {"In": 30, "O": 63, "Sn": 7, "Zr": 2}, "structure": {"method": "A learned potential's quench, last relaxed in r²SCAN+rVV10 by our DFT code.", "cubic_cell_side_angstrom": 11.037, "positions_angstrom": {"In": [[6.28, 3.91, 5.64], [8.17, 8.58, 0.14], [0.92, 5.76, 3.28], [8.92, 2.68, 7.92], [3.27, 0.57, 3.73], [3.66, 9.95, 11.03], [7.96, 5.41, 1.75], [4.24, 5.91, 7.65], [6.35, 0.8, 6.11], [0.42, 10.91, 1.62], [0.89, 2.34, 9.5], [5.93, 10.03, 2.88], [3.51, 2.16, 0.69], [8.82, 9.42, 6.55], [2.16, 8.68, 8.27], [9.09, 0.81, 4.04], [7.75, 6.17, 7.56], [3.89, 0.94, 8.51], [0.85, 8.72, 5.07], [0.34, 7.96, 0.04], [2.27, 5.35, 11.01], [4.06, 5.04, 3.03], [6.85, 0.88, 9.92], [5.99, 4.04, 9.53], [4.25, 9.29, 5.66], [0.99, 0.66, 6.61], [2.91, 8.07, 2.43], [0.84, 2.62, 3.32], [3.19, 3.13, 6.28], [10.11, 10.8, 9.51]], "O": [[4.53, 1.6, 6.68], [2.79, 0.67, 10.34], [4.14, 7.96, 7.26], [2.13, 2.06, 7.85], [5.94, 6.67, 8.76], [8.67, 2.04, 9.95], [1.8, 9.34, 1.09], [2.61, 9.56, 4.24], [7.96, 10.33, 2.97], [8.32, 3.95, 6.27], [9.99, 9.32, 1.09], [5.04, 10.97, 4.57], [9.61, 4.35, 0.4], [10.32, 2.29, 4.97], [9.45, 7.03, 10.7], [6.06, 5.66, 3.03], [5.47, 8.36, 4.17], [5.29, 4.13, 7.51], [2.7, 10.4, 7.2], [6.43, 6.08, 5.96], [5.19, 10.56, 9.5], [4.81, 3.48, 1.68], [2.48, 4.9, 7.16], [10.76, 3.89, 8.52], [0.87, 6.12, 9.51], [8.01, 4.57, 8.92], [10.89, 9.91, 6.46], [3.81, 6.41, 1.23], [10.93, 1.06, 10.93], [0.18, 5.13, 5.47], [7.3, 1.21, 0.99], [5.11, 2.24, 10.06], [1.15, 6.54, 1.27], [2.2, 4.11, 2.78], [11.01, 7.64, 3.56], [0.51, 9.27, 9.46], [2.01, 1.71, 5.01], [6.88, 2.15, 4.33], [4.03, 5.3, 9.79], [1.99, 1.19, 2.2], [4.51, 9.18, 1.68], [2.77, 6.65, 3.88], [5.89, 9.94, 6.91], [6.58, 5.38, 0.13], [8.5, 5.6, 3.89], [8.54, 8.25, 4.85], [1.97, 3.34, 10.93], [6.2, 8.41, 10.69], [8.18, 10.19, 9.81], [4.78, 0.85, 2.12], [8.34, 0.23, 5.86], [7.77, 8.27, 7.85], [3.63, 8.22, 9.82], [7.93, 3.38, 2.17], [9.82, 6.32, 7.85], [10.13, 1.52, 2.3], [10.55, 1.18, 8.06], [7.09, 1.69, 7.91], [10.57, 4.22, 2.98], [4.42, 3.87, 4.76], [7.97, 7.62, 2.13], [10.69, 10.31, 3.65], [1.34, 7.51, 6.77]], "Sn": [[0.65, 5.69, 7.34], [9.4, 8.8, 3.07], [9.83, 5.33, 9.71], [6.24, 2.29, 2.37], [9.6, 4.2, 4.74], [5.13, 6.72, 10.8], [9.11, 2.39, 0.8]], "Zr": [[5.82, 8.78, 8.51], [6.92, 6.98, 4.24]]}}, "density": {"method": "The volume that VASP's r²SCAN+rVV10 gave after the learned potential's quench.", "known_error": "It was 4% from the measured density (root mean square) in 45 oxide glasses and dense films.", "g_per_cm3": 6.75}, "thermal_conductivity": {"method": "Calculated by the harmonic theory of Allen and Feldman, in r²SCAN+rVV10 without spin, by our plane-wave PAW DFT code. That relaxed the cell's atoms again at its volume, to 0.003 eV/Å, and found its force constants by perturbation theory, at 500 eV and Γ. They were interpolated to 4×4×4 wavevectors, with the long-ranged forces of the Born charges. A mode's diffusivity sums its couplings to the others by the heat flux, and we gave that sum's delta function a Gaussian's standard deviation of 0.99 meV, which is four spacings of the lower half of the modes. The modes have Bose–Einstein statistics, and the structure is frozen at every temperature. Anharmonicity, the long free paths of sound waves, any electrons' heat and a film's interfaces are left out.", "known_error": "It usually reads low, and it failed its check on films. For about 55 bulk oxide glasses at room temperature, it gave a median 0.8 of the measured value, and 0.65 to 1.1 for eight in ten. About a quarter of those were measured as diffusivities, which we multiplied by our own heat capacities. For 19 oxide and nitride films the median was 0.8 too, but that range was 0.5 to 1.6, and it predicted the changes between one laboratory's films no better than assuming none. In–Zn and In–Ga–Zn oxides read 0.45 to 0.75, and no oxide of Hf or Zr could be checked. Other temperatures are nearly unchecked, and the cold values can be much lower still, as Si₃N₄'s was at 100 K.", "at_300_k_w_per_m_k": 0.796, "along_x_y_and_z_at_300_k_w_per_m_k": [0.809, 0.821, 0.757], "by_temperature_w_per_m_k": {"100 K": 0.454, "150 K": 0.591, "200 K": 0.686, "250 K": 0.751, "300 K": 0.796, "400 K": 0.85, "500 K": 0.879, "600 K": 0.896}}, "dielectric_response": {"method": "Perturbation theory in r²SCAN+rVV10 by our DFT code, on a shifted 2×2×2 mesh, with the ions' part from the harmonic modes at Γ. One soft mode can dominate that part in a cell.", "known_error": "These weren't themselves checked against measurements. In 356 oxide cells both constants were a median 2% above those of a method in VASP, whose static constant erred by about 25% against measured oxides. That one was 1.6 to 1.8 times too high for five of nine films with much La or Zr, and only 0.4 to 0.6 of the four highest measured constants, those of Nb₂O₅, SrTa₂O₆, LaLuO₃ and a bismuth borate.", "electronic_dielectric_constant": 4.51, "static_dielectric_constant": 18.3, "mean_born_charges_e": {"In": 3.3, "O": -2.17, "Sn": 3.98, "Zr": 4.92}}, "notes_on_the_results": {"remarks": ["1 of the 6 melts showed Bragg peaks at first, and ended amorphous only when cooled again, faster."]}, "run_times": ["r²SCAN+rVV10 relaxation, perturbation theory with a field and Allen–Feldman sums in our DFT code (102 atoms): 740 s on 16 vCPUs (AMD EPYC)."]}